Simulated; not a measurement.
{"material": "amorphous As₂₄Sb₂₄Te₂₉Se₂₃", "nominal_atomic_percent": {"As": 24.0, "Sb": 24.0, "Se": 23.0, "Te": 29.0}, "how_its_cells_were_made": "A learned potential (a NEP) cooled 6 melts of about 100 atoms (starting temperature 1200 K) at 0.7 K/ps, under 0.3 GPa, and another, PET-MAD, annealed them. VASP, in r²SCAN+rVV10 without spin, then relaxed each glass's atoms and volume at 0 K. The melts were cooled under a load, which was chosen to bring six trial glasses near their measured densities. So fast a quench leaves more disorder than a real glass has, and the composition may really crystallise or unmix.", "cell": "Number 5 of 6. One cell's values scatter about the glass's.", "atoms_in_the_cell": {"As": 24, "Sb": 24, "Se": 23, "Te": 29}, "structure": {"method": "A learned potential's quench, last relaxed in r²SCAN+rVV10 by our DFT code.", "cubic_cell_side_angstrom": 14.819, "positions_angstrom": {"As": [[13.7, 0.98, 12.86], [7.2, 10.9, 4.44], [7.29, 12.74, 2.75], [6.07, 7.17, 5.04], [4.0, 13.24, 0.64], [13.34, 1.64, 9.42], [5.18, 5.76, 6.88], [1.11, 3.59, 10.66], [6.64, 7.76, 14.0], [11.44, 4.15, 13.02], [7.13, 9.12, 2.67], [7.53, 1.16, 3.7], [0.3, 12.72, 9.64], [4.53, 0.57, 1.81], [13.72, 3.36, 13.54], [2.77, 4.14, 8.75], [9.66, 10.34, 4.41], [12.3, 13.06, 1.98], [8.27, 6.97, 8.79], [8.97, 8.22, 14.57], [8.96, 6.82, 1.86], [0.52, 1.17, 10.9], [9.49, 8.44, 6.18], [5.64, 14.34, 3.79]], "Sb": [[12.47, 10.58, 7.28], [6.11, 14.63, 12.44], [10.99, 4.82, 1.74], [11.6, 4.57, 5.88], [6.4, 6.19, 10.58], [0.68, 12.79, 3.49], [3.83, 2.62, 12.92], [9.99, 1.0, 6.64], [2.69, 0.73, 6.38], [11.42, 12.87, 10.84], [1.56, 8.64, 3.66], [12.68, 8.92, 2.67], [7.6, 4.67, 7.57], [9.34, 13.39, 14.64], [4.54, 9.18, 6.03], [14.6, 6.17, 0.94], [0.74, 4.42, 6.94], [3.83, 9.43, 11.12], [7.66, 13.13, 7.11], [4.86, 5.97, 2.99], [0.85, 0.89, 0.4], [14.78, 8.99, 11.56], [4.46, 11.76, 8.16], [1.36, 5.57, 12.58]], "Se": [[13.44, 6.47, 3.29], [7.47, 1.55, 6.1], [13.29, 14.15, 3.91], [2.13, 8.18, 6.12], [14.31, 8.93, 0.69], [11.88, 8.24, 6.18], [1.28, 6.98, 10.39], [9.18, 14.54, 8.79], [5.05, 7.84, 8.23], [9.08, 14.11, 3.61], [7.05, 11.04, 8.49], [8.68, 10.2, 1.16], [14.33, 10.14, 4.33], [9.95, 3.27, 14.7], [6.09, 1.91, 13.99], [10.44, 11.88, 6.1], [3.65, 1.96, 8.57], [10.69, 3.15, 7.94], [8.67, 14.41, 12.34], [5.98, 12.73, 14.23], [13.06, 13.43, 8.6], [2.37, 3.11, 0.16], [5.3, 14.16, 7.72]], "Te": [[3.81, 12.23, 10.85], [2.59, 14.23, 13.48], [11.43, 0.37, 0.65], [2.19, 9.48, 13.4], [4.78, 9.38, 1.32], [9.32, 6.06, 4.99], [14.57, 12.62, 0.75], [0.02, 1.72, 6.75], [11.02, 11.42, 13.62], [4.1, 5.49, 12.99], [6.72, 3.42, 10.0], [11.46, 1.13, 11.41], [12.23, 6.47, 14.13], [13.57, 4.31, 9.83], [0.65, 10.14, 9.05], [1.97, 4.4, 4.34], [10.44, 10.24, 9.25], [11.08, 8.37, 11.18], [2.13, 0.57, 2.96], [7.17, 4.98, 1.63], [6.59, 9.36, 11.93], [10.87, 2.72, 3.9], [13.68, 3.22, 1.33], [4.59, 3.56, 4.47], [7.75, 5.61, 12.93], [13.86, 12.16, 11.98], [1.8, 12.92, 6.56], [10.49, 6.04, 9.78], [3.34, 10.84, 3.22]]}}, "density": {"method": "The volume that VASP's r²SCAN+rVV10 gave after the learned potential's quench.", "known_error": "It was about 4% under the measured density in 32 chalcogenide glasses and films.", "g_per_cm3": 5.22}, "thermal_conductivity": {"method": "Calculated by the harmonic theory of Allen and Feldman, in r²SCAN+rVV10 without spin, by our plane-wave PAW DFT code. That relaxed the cell's atoms again at its volume, to 0.003 eV/Å, and found its force constants by perturbation theory, at 300 eV and Γ. They were interpolated to 4×4×4 wavevectors, with the long-ranged forces of the Born charges. A mode's diffusivity sums its couplings to the others by the heat flux, and we gave that sum's delta function a Gaussian's standard deviation of 0.31 meV, which is four spacings of the lower half of the modes. The modes have Bose–Einstein statistics, and the structure is frozen at every temperature. Anharmonicity, the long free paths of sound waves, any electrons' heat and a film's interfaces are left out.", "known_error": "It usually reads low, and it failed its check on changes. For about 35 chalcogenide glasses and films at room temperature, it gave a median of about 0.75 of the measured value, and 0.6 to 1.15 for eight in ten. Most bulk selenides read about 0.7, as did Ge₂Sb₂Te₅, the best-measured film, while one laboratory's films and two Te-rich glasses mostly read high. It followed the changes among bulk Ge–Ga–Se glasses, but among like tellurides it did worse than assuming none. Other temperatures are unchecked, and many such glasses soften or crystallise below 600 K.", "at_300_k_w_per_m_k": 0.133, "along_x_y_and_z_at_300_k_w_per_m_k": [0.129, 0.135, 0.135], "by_temperature_w_per_m_k": {"100 K": 0.124, "150 K": 0.129, "200 K": 0.131, "250 K": 0.132, "300 K": 0.133, "400 K": 0.133, "500 K": 0.134, "600 K": 0.134}}, "dielectric_response": {"method": "Perturbation theory in r²SCAN+rVV10 by our DFT code, on one shifted k-point, with the ions' part from the harmonic modes at Γ. One soft mode can dominate that part in a cell.", "known_error": "These weren't checked against measurements, and defect levels in a quenched cell's gap can inflate them. In 99 chalcogenide cells the electronic constant was a median 6% above that of a method in VASP, and the static one 9%. In this cell, the program warned that the k-points may be too few for this response.", "electronic_dielectric_constant": 14.7, "static_dielectric_constant": 27.4, "mean_born_charges_e": {"As": 0.62, "Sb": 2.9, "Se": -1.89, "Te": -1.42}}, "run_times": ["r²SCAN+rVV10 relaxation, perturbation theory with a field and Allen–Feldman sums in our DFT code (100 atoms): 3,149 s on 16 vCPUs (AMD EPYC)."]}